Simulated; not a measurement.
{"formula": "CaIBr", "space_group": "P2_1/m", "property": "relaxed structure and formation energy", "method": {"name": "r²SCAN+rVV10", "program": "our DFT code", "known_error": "On layered crystals in our tests, it missed measured formation enthalpies by 0.08 eV per atom and volumes by 1.9% on average. Its competing phases and elements may have used any of our builds. Put on one zero, their energies agreed within 0.13 meV per atom in nine of ten, but about one magnetic run in fifty ended in another state."}, "notes": ["A learned potential took the relaxation's first steps, and DFT finished it. No distortion of lower symmetry was looked for, except any that an order of spins or orbitals brings, so the crystal may be unstable against one.", "The values with spin–orbit coupling rest on a further run, with no atom moved. All the others leave it out. In our tests on six compounds, our DFT code and VASP differed by 0.01 eV per atom on average in the coupling's effect on the formation energy.", "The hull is built from a list of measured and predicted phases of these elements, in the same method. Most of those were relaxed by a learned potential and then loosely by DFT, which in a few left the potential's cell as it was.", "The formation energy is relative to fcc Ca, solid I₂ and solid Br₂.", "The gap of a halide in r²SCAN+rVV10 is typically 25 to 35% too narrow, by our tests.", "With spin–orbit coupling a gap in r²SCAN+rVV10 is usually too narrow, so it needn't be nearer the real one than the gap without."], "values": {"formation_energy_eV_per_atom": -2.065, "energy_above_hull_meV_per_atom": 9, "cohesive_energy_eV_per_atom": 3.78, "band_gap_eV": 4.14, "gap_is_direct": false, "least_direct_gap_eV": 4.18, "density_g_per_cm3": 3.68, "volume_Å3_per_atom": 37.13, "magnetic_order": "none", "formation_energy_with_spin_orbit_eV_per_atom": -2.053, "band_gap_with_spin_orbit_eV": 3.87, "least_direct_gap_with_spin_orbit_eV": 3.92, "dimensions_of_bonding": 2, "is_polar": false, "nearest_neighbours_Å": {"Ca–Br": 2.9, "Ca–I": 3.12}, "neighbours": {"Ca": "3 Br (2 at 2.90 and 1 at 2.91 Å) and 3 I at 3.12 Å [CaBr₃I₃ octahedron, angles 86 to 97°]", "I": "3 Ca at 3.12 Å", "Br": "3 Ca (2 at 2.90 and 1 at 2.91 Å)"}, "lowest_mixture_of_other_formulas": [{"formula": "CaI2", "space_group": "P-3m1", "share_of_atoms": 0.5, "formation_energy_eV_per_atom": -1.849, "structure_is_from": "the Materials Project"}, {"formula": "CaBr2", "space_group": "R-3m", "share_of_atoms": 0.5, "formation_energy_eV_per_atom": -2.298, "structure_is_from": "Alexandria"}], "energy_above_that_mixture_meV_per_atom": 9}, "structure": {"cell": {"a": 7.525, "b": 4.351, "c": 7.359, "beta": 112.37}, "sites": [["Ca", "2e", 0.2403, 0.25, 0.4967], ["I", "2e", 0.4848, 0.25, 0.2372], ["Br", "2e", 0.9997, 0.25, 0.7257]], "relaxed_in": "r²SCAN+rVV10", "before_relaxation": {"source": "a calculated one from the Alexandria database", "space_group": "P2_1/m", "cell": {"a": 7.645, "b": 4.417, "c": 7.944, "beta": 109.31}, "sites": [["Ca", "2e", 0.2417, 0.25, 0.4982], ["I", "2e", 0.4994, 0.25, 0.2591], ["Br", "2e", 0.985, 0.25, 0.7026]]}}, "notes_on_the_results": {"notes": ["Through its 3 I and 3 Br, Ca shares edges with 6 Ca.", "The strongest bonds, judged by their lengths, form layers, and the shortest contact between those is I–Br at 4.13 Å.", "The CaBr₂ in the mixture lies 7 meV per atom below a measured form, which is in space group Pnnm (COD 4031227).", "Another structure of this formula, one from Alexandria in space group C2/m, lies 4 meV per atom below the crystal, which counts as a tie, and its volume is about 2% smaller.", "No moments survive from a start with parallel spins.", "The band gap is indirect, from Γ to a point near k = (0.5, 0.48, −0.5). The least direct gap lies at Γ. Here k is in the reciprocal axes of the conventional cell."]}, "run_times": {"relaxation_and_ground_state": ["The learned potential PET-MAD, first guess at the structure, which DFT may not use (6 atoms): 21 s on 4 vCPUs (AMD EPYC).", "Our DFT code, r²SCAN+rVV10 single point, 2 runs (6 atoms): 6 s (48 k-points, spin-polarised) and 7 s (32 k-points) on 4 vCPUs.", "Our DFT code, r²SCAN+rVV10 relaxation (6 atoms, 48 k-points, 7 steps): 24 s on 4 vCPUs (Intel Xeon).", "Our DFT code, r²SCAN+rVV10 relaxation (6 atoms, 180 k-points, 2 steps): 6 s on 16 vCPUs (AMD EPYC).", "Our DFT code, r²SCAN+rVV10 single point with band energies (6 atoms, 48 k-points, bands at 108 k-points): 6 s on 16 vCPUs (AMD EPYC).", "Our DFT code, r²SCAN+rVV10 single point with band energies, 2 runs (6 atoms, 48 k-points): 6 s (bands at 10 k-points) and 10 s (bands at 20 k-points) on 4 vCPUs (Intel Xeon).", "Our DFT code, r²SCAN+rVV10+SOC single point with band energies, 2 runs (6 atoms, 32 k-points): 7 s (with a search for the band edges over many further k-points) and 9 s (bands at 14 k-points) on 16 vCPUs.", "Together these used 12 vCPU-minutes."]}}